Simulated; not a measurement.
{"formula": "Pb3Ga3Ge2SbO14", "space_group": "P321", "property": "relaxed structure and formation energy", "method": {"name": "r²SCAN", "program": "dft", "known_error": "On oxides and halides in our tests, it missed measured formation enthalpies by 0.07 eV per atom and volumes by 1% on average. Its competing phases and elements may have used any of our builds. Put on one zero, their energies agreed within 0.13 meV per atom in nine of ten, but about one magnetic run in fifty ended in another state."}, "notes": ["A learned potential took the relaxation's first steps, and DFT finished it. No distortion of lower symmetry was looked for, except any that an order of spins or orbitals brings, so the crystal may be unstable against one.", "The values with spin–orbit coupling rest on a further run, with no atom moved. All the others leave it out. In our tests on four compounds of Pb, formation energies lay 0.12 eV per atom below measured enthalpies on average without the coupling, and 0.03 below with it.", "The hull is built from a list of measured and predicted phases of these elements, in the same method. Most of those were relaxed by a learned potential and then loosely by DFT, which in a few left the potential's cell as it was.", "Without spin–orbit coupling, which lowers free atoms of Tl, Pb, Bi and Po, the cohesive energy is too high.", "A label such as O1 counts that element's sites, in the structure's order.", "Our list of phases has no other structure of this formula, so none was compared.", "The gap in r²SCAN is typically 20 to 30% too narrow, by our tests.", "With spin–orbit coupling a gap in r²SCAN is usually too narrow, so it needn't be nearer the real one than the gap without."], "values": {"formation_energy_eV_per_atom": -1.776, "energy_above_hull_meV_per_atom": 0, "cohesive_energy_eV_per_atom": 4.69, "band_gap_eV": 3.09, "gap_is_direct": false, "least_direct_gap_eV": 3.27, "density_g_per_cm3": 6.9, "volume_Å3_per_atom": 13.83, "magnetic_order": "none", "formation_energy_with_spin_orbit_eV_per_atom": -1.728, "band_gap_with_spin_orbit_eV": 2.86, "least_direct_gap_with_spin_orbit_eV": 3.04, "dimensions_of_bonding": 3, "is_polar": false, "nearest_neighbours_Å": {"Ge–O": 1.72, "Ga–O": 1.84, "Sb–O": 1.98, "Pb–O": 2.51}, "neighbours": {"Pb": "8 O at 2.51 to 2.90 Å", "Ga": "4 O (2 at 1.84 and 2 at 1.86 Å) [GaO₄ tetrahedron, angles 104 to 129°]", "Ge": "4 O (1 at 1.72 and 3 at 1.77 Å) [GeO₄ tetrahedron, angles 104 to 115°]", "Sb": "6 O at 1.98 Å [SbO₆ octahedron, angles 86 to 98°]", "O1": "1 Ge at 1.72 Å and 3 Pb at 2.71 Å", "O2": "1 Ga at 1.84 Å, 1 Sb at 1.98 Å (Ga–O–Sb 120°) and 1 Pb at 2.51 Å", "O3": "1 Ge at 1.77 Å, 1 Ga at 1.86 Å (Ge–O–Ga 127°) and 2 Pb at 2.69 and 2.90 Å"}, "shortest_distances_of_other_pairs_Å": {"Ga–Ge": 3.25, "Ga–Sb": 3.31, "Pb–Ge": 3.52, "Pb–Sb": 3.56, "Ga–Ga": 3.63, "Pb–Ga": 3.8}, "lowest_mixture_of_other_formulas": [{"formula": "PbGeO3", "space_group": "R-3", "share_of_atoms": 0.362, "formation_energy_eV_per_atom": -1.647, "structure_is_from": "the Materials Project"}, {"formula": "Pb4GaSb3O13", "space_group": "R3m", "share_of_atoms": 0.304, "formation_energy_eV_per_atom": -1.579, "structure_is_from": "the Materials Project"}, {"formula": "Ga2O3", "space_group": "C2/m", "share_of_atoms": 0.29, "formation_energy_eV_per_atom": -2.087, "structure_is_from": "the Materials Project"}, {"formula": "GeO2", "space_group": "P4_2/mnm", "share_of_atoms": 0.043, "formation_energy_eV_per_atom": -1.818, "structure_is_from": "the Materials Project"}], "energy_above_that_mixture_meV_per_atom": -15}, "structure": {"cell": {"a": 8.465, "c": 5.126}, "sites": [["Pb", "3e", 0.4207, 0, 0], ["Ga", "3f", 0.7523, 0, 0.5], ["Ge", "2d", "1/3", "2/3", 0.4758], ["Sb", "1a", 0, 0, 0], ["O", "2d", "1/3", "2/3", 0.8114], ["O", "6g", 0.0903, 0.2164, 0.7692], ["O", "6g", 0.1655, 0.7041, 0.3308]], "relaxed_in": "r²SCAN", "before_relaxation": {"source": "a calculated one from the Materials Cloud three-dimensional crystals database, as copied in the data set Massive Atomic Diversity", "space_group": "P321", "cell": {"a": 8.431, "c": 5.136}, "sites": [["Pb", "3e", 0.4241, 0, 0], ["Ga", "3f", 0.754, 0, 0.5], ["Ge", "2d", "1/3", "2/3", 0.4745], ["Sb", "1a", 0, 0, 0], ["O", "2d", "1/3", "2/3", 0.8111], ["O", "6g", 0.087, 0.2178, 0.7671], ["O", "6g", 0.1631, 0.7018, 0.3259]]}}, "notes_on_the_results": {"notes": ["Through its 8 O, Pb shares edges with 4 Pb, 2 Ge and 1 Sb, and corners with 6 Ga and 2 Ge. Through its 4 O, Ga shares corners with 6 Pb, 2 Ge and 2 Sb. Through its 4 O, Ge shares edges with 3 Pb, and corners with 3 Pb and 3 Ga. Through its 6 O, Sb shares edges with 3 Pb, and corners with 6 Ga.", "The formation energy is relative to fcc Pb, α-Ga, diamond Ge, rhombohedral Sb and O₂ molecules.", "No moments survive from a start with parallel spins.", "The band gap is indirect, from a point near k = (0, 0, 0.2) to A. The least direct gap lies at a point near k = (0, 0, 0.44). Here k is in the reciprocal axes of the conventional cell."]}, "run_times": {"relaxation_and_ground_state": ["The learned potential PET-MAD, first guess at the structure, which DFT may not use (23 atoms): 18 s on 4 vCPUs (AMD EPYC).", "r²SCAN single point, 2 runs (23 atoms, 36 k-points): 19 s and 30 s (spin-polarised) on 4 vCPUs (AMD EPYC).", "r²SCAN single point (23 atoms, 180 k-points): 15 s on 16 vCPUs (AMD EPYC).", "r²SCAN relaxation (23 atoms, 36 k-points, 6 steps): 18 s on 16 vCPUs (AMD EPYC).", "r²SCAN single point with band energies (23 atoms, 36 k-points, bands at 59 k-points): 19 s on 16 vCPUs (AMD EPYC).", "r²SCAN single point with band energies, 2 runs (23 atoms, 36 k-points): 22 s (bands at 13 k-points) and 24 s (bands at 9 k-points) on 4 vCPUs (AMD EPYC).", "r²SCAN+SOC single point with band energies, 2 runs (23 atoms, 36 k-points): 27 s (bands at 11 k-points) and 44 s (with a search for the band edges over many further k-points) on 16 vCPUs (AMD EPYC).", "Together these used 40 vCPU-minutes."]}}